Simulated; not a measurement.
{"formula": "LaV2Al20", "space_group": "Fd-3m", "property": "surface energy and work function", "of": {"face": "(1 1 1)", "terminations": ["La, with 3 Al at 0.57 Å beneath it as cut", "3 Al, with 3 Al at 0.23 Å and 6 Al at 0.98 Å beneath it as cut"]}, "method": {"name": "r²SCAN on a slab", "program": "dft", "known_error": "In our r²SCAN tests, work functions were 0.2 eV too low on average and up to 0.7 (37 faces of 16 crystals), and five elements' mean surface energies within 21% of measurement; compounds' are untested."}, "notes": ["The surface stress is rough: in our test on one face of a metal, it went from 0.8 to 1.9 N/m with the mesh and the thickness.", "The cut breaks 33.0 Al–Al (2.70 to 3.11 Å), 11.0 La–Al (3.14 to 3.23 Å) and 3.3 V–Al (2.57 Å) bonds per nm², for the two new faces together.", "The slab's two sides differ, so its energy and stress are their means, and any pair of numbers is in the order of the terminations.", "The slab is bare and stoichiometric. A learned potential (PET-OMat) chose its cut and starting positions, from which r²SCAN relaxed it, with its middle held. A reconstruction may have been missed, and no other thickness was tried."], "values": {"mean_surface_energy_J_per_m2": 1.1, "work_function_eV": [3.57, 4.47], "mean_tensile_surface_stress_averaged_over_directions_N_per_m": 2.2, "outer_atoms_move_out_from_slab_middle_A": [{"La": -0.03}, {"Al": 0.0}]}, "structure": {"origin_choice": 2, "cell": {"a": 14.488}, "sites": [["La", "8a", 0.125, 0.125, 0.125], ["V", "16d", 0.5, 0.5, 0.5], ["Al", "16c", 0, 0, 0], ["Al", "48f", 0.4874, 0.125, 0.125], ["Al", "96g", 0.0584, 0.0584, 0.3268]], "relaxed_in": "r²SCAN", "starting_structure": "a measured one from the Crystallography Open Database", "slab": {"atoms": 92, "thickness_A": 16.7, "surface_cell": {"a": 10.24, "b": 10.24, "gamma": 120.0}}}, "ground_state": {"method": "r²SCAN", "program": "dft", "energy_above_hull_meV_per_atom": 0, "magnetic_order": "none"}, "notes_on_the_results": {"notes": ["Another cut of this face gives 1.09 J/m², as the mean of its two sides."]}, "run_times": {"this_property": ["The learned potential PET-OMat, first guess at the structure, which DFT may not use (46 atoms): 13 s on 4 vCPUs (AMD EPYC).", "The learned potential PET-OMat, screening and relaxations of candidate slabs, 4 runs: from 66 s (at most 112 atoms, 1 face) to 4.2 min (at most 200 atoms, 4 faces) on 16 vCPUs (AMD EPYC), summing to 8.8 min.", "r²SCAN relaxation in a fixed cell, 6 runs (92 atoms, cell with vacuum): from 47 s (16 k-points, 5 steps) to 3.1 min (16 k-points, 9 steps) on 16 vCPUs (AMD EPYC), summing to 8.6 min.", "r²SCAN single point, 9 runs: from 46 s (92 atoms, 36 k-points, cell with vacuum) to 1.8 min (46 atoms, 312 k-points) on 16 vCPUs (AMD EPYC), summing to 11 min.", "Together these used 7.6 vCPU-hours.", "These runs were for 6 cuts of its faces together."]}}